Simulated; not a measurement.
{"formula": "TiTe2", "space_group": "R-3m", "property": "relaxed structure and formation energy", "method": {"name": "r²SCAN+rVV10", "program": "dft", "known_error": "On layered crystals in our tests, it missed measured formation enthalpies by 0.08 eV per atom and volumes by 1.9% on average. Its competing phases and elements may have used any of our builds. Put on one zero, their energies agreed within 0.13 meV per atom in nine of ten, but about one magnetic run in fifty ended in another state."}, "notes": ["A learned potential took the relaxation's first steps, and DFT finished it. No distortion of lower symmetry was looked for, except any that an order of spins or orbitals brings, so the crystal may be unstable against one.", "The values with spin–orbit coupling rest on a further run, with no atom moved. All the others leave it out.", "The hull is built from a list of measured and predicted phases of these elements, in the same method. Most of those were relaxed by a learned potential and then loosely by DFT, which in a few left the potential's cell as it was.", "In our tests the cohesive energies of 22 transition metals missed by 0.4 eV per atom on average, and a compound carries its elements' errors in proportion.", "The states at the Fermi level are averaged over about 0.1 eV.", "The formation energy is relative to ω-Ti (lower in r²SCAN+rVV10 than its usual form) and trigonal Te."], "values": {"formation_energy_eV_per_atom": -0.82, "energy_above_hull_meV_per_atom": 12, "cohesive_energy_eV_per_atom": 4.13, "band_gap_eV": 0.0, "states_at_fermi_level_per_eV_per_atom": 0.41, "unenhanced_sommerfeld_coefficient_mJ_per_K2_per_mol_of_atoms": 0.95, "density_g_per_cm3": 5.94, "volume_Å3_per_atom": 28.26, "magnetic_order": "none", "formation_energy_with_spin_orbit_eV_per_atom": -0.816, "band_gap_with_spin_orbit_eV": 0.0, "states_at_fermi_level_with_spin_orbit_per_eV_per_atom": 0.43, "dimensions_of_bonding": 2, "is_polar": false, "nearest_neighbours_Å": {"Ti–Te": 2.77}, "neighbours": {"Ti": "6 Te at 2.77 Å [TiTe₆ octahedron, angles 86 to 94°]", "Te": "3 Ti at 2.77 Å"}, "shortest_distances_of_other_pairs_Å": {"Ti–Ti": 3.77}, "lowest_mixture_of_other_formulas": [{"formula": "Ti13Te24", "space_group": "P-1", "share_of_atoms": 0.902, "formation_energy_eV_per_atom": -0.838, "structure_is_by_analogy": true}, {"formula": "TiTe5", "space_group": "Cmcm", "share_of_atoms": 0.098, "formation_energy_eV_per_atom": -0.41, "structure_is_by_analogy": true}], "energy_above_that_mixture_meV_per_atom": -23}, "measured": ["Measured on TiTe2 (P-3m1): band gap 0 eV (metallic, no gap).", "Measured on TiTe2 (P-3m1): cohesive energy 3.84 eV per atom (heats of formation).", "Measured on TiTe2 (P-3m1): density 6.28 g/cm³.", "Measured on TiTe2 (P-3m1): density 6.24 g/cm³.", "Measured on TiTe2 (CdI2 type, P-3m1): density 6.26 g/cm³ (X-ray diffraction).", "Measured on TiTe2 (P-3m1): formation enthalpy -0.736 eV/atom.", "Measured on TiTe2 (P-3m1): formation enthalpy -50.9 kcal/mol.", "Measured on TiTe2 (P-3m1): volume 26.76 Å³/atom (diffraction)."], "structure": {"cell": {"a": 3.766, "c": 20.709}, "sites": [["Ti", "3a", 0, 0, 0], ["Te", "6c", 0, 0, 0.2507]], "relaxed_in": "r²SCAN+rVV10", "before_relaxation": {"source": "a calculated one from the Alexandria database", "space_group": "C2/m", "cell": {"a": 6.484, "b": 3.745, "c": 7.565, "beta": 103.32}, "sites": [["Ti", "2a", 0, 0, 0], ["Te", "4i", 0.2696, 0, 0.7623]]}}, "notes_on_the_results": {"notes": ["The crystal's relaxation began in space group C2/m with 3 atoms in the primitive cell, and ended within 0.03 Å of the higher symmetry of space group R-3m.", "Through its 6 Te, Ti shares edges with 6 Ti.", "The strongest bonds, judged by their lengths, form layers, and the shortest contact between those is Te–Te at 4.10 Å.", "The crystal lies 12 meV per atom above another structure of this formula, in space group P-3m1. That structure has a formation energy of −0.831 eV per atom and 27.2 Å³ per atom, and is listed with 9 atoms in its primitive cell. On its own mesh of k-points, that structure's gap is zero in r²SCAN+rVV10.", "No lower state came from starting with parallel or opposed spins. The first, coarse run had moments, which died in the relaxation."]}, "run_times": {"relaxation_and_ground_state": ["The learned potential PET-MAD, first guess at the structure, which DFT may not use (3 atoms): 10 s on 4 vCPUs (Intel Xeon).", "r²SCAN+rVV10 single point, 7 runs (3 atoms): from 11 s (108 k-points, spin-polarised) to 19 s (400 k-points, spin-polarised, light settings) on 4 vCPUs (AMD EPYC), summing to 1.7 min.", "r²SCAN+rVV10 single point, 3 runs (6 atoms, spin-polarised, light settings): from 8 s (200 k-points) to 13 s (240 k-points) on 16 vCPUs (AMD EPYC), summing to 29 s.", "r²SCAN+rVV10 relaxation, 4 runs (3 atoms): from 13 s (500 k-points, spin-polarised, 2 steps) to 32 s (500 k-points, spin-polarised, 8 steps) on 16 vCPUs (AMD EPYC), summing to 98 s.", "r²SCAN+rVV10 single point with band energies (3 atoms, 540 k-points, bands at 649 k-points): 10 s on 16 vCPUs (AMD EPYC).", "r²SCAN+rVV10 single point with density of states (3 atoms, 1,575 k-points): 10 s on 16 vCPUs (AMD EPYC).", "r²SCAN+rVV10+SOC single point with density of states (3 atoms, 1,575 k-points): 26 s on 16 vCPUs (AMD EPYC).", "Together these used 53 vCPU-minutes."]}}